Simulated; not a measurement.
{"step": "Al(CH3)3* → Al(CH3)2* + CH3*", "covered_by": "Co*, 16 in the cell, or 17.6 a nm²", "face": "CoAl(110)", "about": "Part of a network of reactions for the thermal atomic layer deposition of CoAl on itself. The slab was cut from the crystal at rev-vdW-DF2's lattice (a = 2.839 Å), and is 6.2 Å thick, with its lowest 50% of atoms held and Al and Co outermost. It's the face that NiAl and RhAl have lowest in rev-vdW-DF2, and its surface energy is 5% above that of CoAl's own lowest, (210), at the middle of the film's range of chemical potentials. In rev-vdW-DF2's tests of this slab with Cl, CO and an adatom, a finer k-mesh than the energies' moved an energy of adsorption by up to 0.02 eV (0.8%), a wider cell (where the site was the same) by 0.006 eV (0.3%), and more held layers by 0.04 eV (1.9%), where the percentages are of those energies' mean size. The clean slab has no moment in rev-vdW-DF2, but r²SCAN+rVV10 has a magnetic state that is 41 meV an atom lower, which isn't used.", "method": "Plane-wave PAW DFT in our DFT code. rev-vdW-DF2 made the structures and vibrations, from starts that learned potentials proposed, and r²SCAN+rVV10, optB88-vdW and RPBE are single points on those structures. optB88-vdW is close kin to rev-vdW-DF2, so their agreement shows little. RPBE has no dispersion, so it binds large fragments too weakly, to the slab and to each other. A star marks what is adsorbed. Energies are electronic, with no zero-point energy unless they say so. PET-MAD ran with D3 dispersion. The slab is Al32Co32, with its lowest 32 atoms held, in a cell of 0.91 nm² by 25 Å, with a dipole correction. Its k-mesh is 2×2 shifted for structures and 3×3 shifted for energies, which are extrapolated from a Gaussian smearing of 0.2 eV. Each energy had a search for lower electronic states. rev-vdW-DF2's also tested for a magnet, and the other methods have spin only where it found one. In a bond or a structure the slab's atoms are marked (s) and the layer's (l), and z is from the slab's highest atom under the layer alone. Atoms count as bonded within 1.22 times the sum of their covalent radii plus 0.1 Å, and hollows of different stacking aren't told apart. Wavenumbers are with the slab held still, so by the reduced mass the stretch of a bond to one of its atoms is too low, by up to about half where that atom is much the lighter. The layer is held still too, so the stretch of a heavy atom's bond to one of its light atoms can be several times too low. The layer serves as the surface. Its atoms stay near their places in the lowest arrangement found in which all touch the slab, and none of the slab's moves by over about 1.8 Å. Each energy is taken against that layer alone. Whatever the equation names is added to the whole layer. Whether such a layer would form, or last at a process's temperature, isn't tested here. Each reactant and product is at its lowest found, in a cell of its own with the whole layer.", "the_layer_alone_in_rev-vdW-DF2": {"copies_by_their_bonds": {"Co to 2 Al and 2 Co": 16}, "contacts_of_bonding_length_between_copies": {"Co–Co": 32}}, "search": "The learned potential PET-MAD began 18 scans and 40 guesses with the bonds half made, and refined the lowest. DFT tried 4 of its lowest paths, and a lower one may exist. Moves between sites are taken to be faster than the step.", "known_errors": ["Against 15 barriers of small molecules on Ru, Rh, Ir and NiAl, derived from measurements (three are those of functionals that match molecular beams, one of them RPBE), the mean absolute error was 0.41 eV (46% of the mean size) in rev-vdW-DF2, 0.50 (55%) in r²SCAN+rVV10, 0.35 (39%) in optB88-vdW and 0.16 (18%) in RPBE. On average rev-vdW-DF2 put the 7 from the gas 0.56 eV (77%) too low, the 5 splittings on the surface 0.29 eV (31%) too low and the 3 recombinations 0.28 eV (22%) too high. In rev-vdW-DF2, 29 differences between them of over 0.2 eV (0.87 on average) were 58% off, and 86% had the right sign. So rev-vdW-DF2 missed our pass mark (0.2 eV and 25%, with differences under 50% off and 85% right in sign). RPBE met it. Trends between faces are barely tested. No measured case had a halogen, a precursor or a large ligand, or was on Mo or a silicide.", "In all 26 whole reactions that were checked against tabulated enthalpies (of metal halides, carbonyls and RuO₄), all four methods put the way from the gaseous precursor to the film too far uphill, by a mean 1.6 to 1.9 eV a molecule (47% to 57% of the mean size). Their spread doesn't show this error, and how it's shared among the steps is unknown.", "That check is of clean faces. Among spectators only two values were checked, water's binding among O on Ru and CO's barrier to burning among O on Rh (with 0.44 of a layer, against the measured 0.5), and the mean absolute error was 0.18 eV (20% of the mean size) in rev-vdW-DF2, 0.33 (37%) in r²SCAN+rVV10, 0.18 (21%) in optB88-vdW and 0.27 (30%) in RPBE. These are too few for a pass.", "A lower arrangement may exist. A fragment that is no step's reactant has seldom had such a start.", "Of 161 random states and tops on covered faces, a search twice as long from another seed found one lower by over 0.1 eV for 29 (18%), by 1.12 eV at most, and only a higher one for 25. It found one for 1 of the 2 that had none.", "In 14 random cases with no spin in the narrower cells, VASP's r²SCAN+rVV10 gave the saddles' heights over their two ends within 0.008 eV of this program's on average (1.0% of their mean size), and 0.04 eV at worst."], "outcome": "On the lowest proposed path DFT found no saddle, and its start relaxed straight to the products. The top is no stationary point: DFT relaxed it with its reacting coordinates held where PET-MAD's path was highest, and with springs on any other bond within the adsorbate that was about to part. Its distances from the slab were held too, as a first relaxation slid away from that point or was otherwise unsound.", "top_above_the_free_molecule_eV": {"covered": {"rev-vdW-DF2": -1.06, "optB88-vdW": -0.9, "RPBE": 0.81, "signs": "differ, but only by RPBE's"}, "clean": {"rev-vdW-DF2": -1.27, "r²SCAN+rVV10": -1.62, "optB88-vdW": -1.12, "RPBE": -0.09}}, "in_rev-vdW-DF2": {"apart": {"CH3*": "C to 3 Co"}, "along_the_path": {"top": {"eV_against_the_top_on_the_structures_mesh": 0.0, "parting_Al1–C10_Å": 2.37, "bonded": "Al to 4 Co; C to 1 Co (×3)"}, "after": {"eV_against_the_top_on_the_structures_mesh": -1.36, "parting_Al1–C10_Å": 3.31, "bonded": "Al to 4 Co; C to 3 Co (×2)"}}, "at_the_top": {"bonds_to_the_slab_Å": {"Al1–Co(l)": [2.27, 2.29, 2.32, 2.75], "C2–Co(l)": [2.06], "C6–Co(l)": [2.16], "C10–Co(l)": [2.03]}, "own_bonds_Å": {"Al1–C2": 2.15, "Al1–C6": 2.0, "Al1–C10": 2.37}, "bader_charge_e": 0.39, "bader_charges_e": {"Al1": 2.08, "C2": -0.51, "C6": -0.75, "C10": -0.44}, "work_function_eV": {"the_layer_alone": 5.24, "with_it": 4.1}, "moment_of_the_cell_μB": {"the_layer_alone": 33.8, "with_it": 30.74}, "wavenumbers_cm-1": "102i 90 120 130 149 206 242 251 256 268 290 296 415 458 531 590 624 631 644 659 661 1227 1233 1242 1275 1351 1355 1380 1388 1408 2560 2662 2694 2705 2922 2925 2962 2982 2989", "structure_Å": "Al1 0.00 0.00 3.45; C2 -1.75 1.05 4.11; H3 -1.65 2.10 4.45; H4 -2.80 0.73 4.23; H5 -1.27 0.47 4.96; C6 1.54 0.97 4.27; H7 1.09 1.65 5.03; H8 2.31 1.64 3.77; H9 2.17 0.23 4.79; C10 -0.47 -2.26 3.97; H11 -1.47 -2.50 4.36; H12 0.14 -3.20 3.99; H13 0.04 -1.73 4.82; Co(l) -1.47 1.08 2.07; Co(l) 1.40 1.31 2.14; Co(l) -0.70 -1.64 2.05; Co(l) 1.90 -1.27 1.93"}}, "notes": ["Al(CH3)3* has no energy on this layer, as no state was found in which both stay whole.", "Al(CH3)2* has no energy on this layer, as no state was found in which both stay whole.", "Past the top further bonds part, to give Al(CH3)* + 2 CH3*, so the path doesn't end at the equation's products."], "doubts": ["Some of these results are doubtful; see the notes after them."], "notes_on_the_results": {"doubts": ["CH3* has a moment, but r²SCAN+rVV10 would make the whole slab a magnet. So that method ran without spin, and its energy includes rev-vdW-DF2's change with spin, of -4.73 eV.", "CH3* has a moment in RPBE that differs from rev-vdW-DF2's by over 2 μB, so that energy may include the slab's own magnetism.", "The top has a moment, but r²SCAN+rVV10 would make the whole slab a magnet. So that method ran without spin, and its energy includes rev-vdW-DF2's change with spin, of -4.04 eV.", "The top has a moment in RPBE that differs from rev-vdW-DF2's by over 2 μB, so that energy may include the slab's own magnetism.", "The layer alone has a moment, but r²SCAN+rVV10 would make the whole slab a magnet. So that method ran without spin, and its energy includes rev-vdW-DF2's change with spin, of -5.00 eV.", "The layer alone has a moment in RPBE that differs from rev-vdW-DF2's by over 2 μB, so that energy may include the slab's own magnetism."]}, "run_times": ["a search for a fragment's layers with the learned potential PET-MAD (85 atoms): 2,120 s on 16 vCPUs (AMD EPYC).", "anneals by molecular dynamics, and relaxations with a learned potential, and not DFT (80 atoms): 112 s on one shared H100.", "relaxations with a learned potential, and not DFT (80 atoms): 1 s on one shared H100.", "rev-vdW-DF2 relaxation of a slab in our DFT code, 5 runs (80 atoms): 163 to 263 s each on 16 vCPUs (AMD EPYC, Intel Xeon).", "rev-vdW-DF2 single point on a slab in our DFT code, with a search for lower electronic states, 6 runs (80 to 93 atoms): 45 to 337 s each on 16 vCPUs (AMD EPYC).", "a search for a fragment's poses with the learned potential PET-MAD (93 atoms): 1,248 s on 16 vCPUs (AMD EPYC).", "a search for a step's saddles with the learned potential PET-MAD (93 atoms): 916 s on 16 vCPUs (Intel Xeon).", "rev-vdW-DF2 search for a saddle and its ends in our DFT code, with the learned potential PET-MAD choosing the steps, 2 runs (93 atoms): 4,832 to 6,249 s each on 16 vCPUs (AMD EPYC).", "r²SCAN+rVV10 single point on a slab in our DFT code, with a search for lower electronic states, 2 runs (80 to 93 atoms): 191 to 300 s each on 16 vCPUs (Intel Xeon).", "optB88-vdW single point on a slab in our DFT code, with a search for lower electronic states, 2 runs (80 to 93 atoms): 712 to 883 s each on 16 vCPUs (Intel Xeon).", "RPBE single point on a slab in our DFT code, with a search for lower electronic states, 2 runs (80 to 93 atoms): 169 to 235 s each on 16 vCPUs (AMD EPYC).", "rev-vdW-DF2 relaxation of a held top in our DFT code, with the learned potential PET-MAD choosing the steps, 2 runs (93 atoms): 493 to 546 s each on 16 vCPUs (AMD EPYC, Intel Xeon).", "rev-vdW-DF2 force constants of an adsorbate by finite differences in our DFT code, 3 runs (93 atoms): 807 to 1,584 s each on 16 vCPUs (Intel Xeon)."]}